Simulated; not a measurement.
{"formula": "Ca6Zn2N", "space_group": "Fm-3m", "property": "Bader charges", "method": {"name": "r²SCAN, with Bader's analysis of the density", "program": "our DFT code", "known_error": "In our tests on over 100 crystals, our DFT code's and VASP's mean charges of an element differed by 0.01 e in the median, and by about 0.3 e at most, in perchlorates, where our DFT code's match a calculation with all the electrons."}, "notes": ["A Bader charge is not an oxidation state: in a salt it's usually smaller, and in an alloy it also counts how the atoms share the space.", "Our own script averages the atoms' charges, and gives any maximum of the density on a bond between two like atoms of a non-metal or metalloid to those atoms.", "Electrons between the atoms, as in an electride, count as an atom's unless the density has a maximum there."], "caution": "The crystal's structure or ground state is in some doubt; see the notes after the results.", "structure": {"cell": {"a": 9.937}, "sites": [["Ca", "24e", 0.2389, 0, 0], ["Zn", "8c", 0.25, 0.25, 0.25], ["N", "4a", 0, 0, 0]], "relaxed_in": "r²SCAN", "starting_structure": "a calculated one from the Alexandria database"}, "values": {"mean_charges_e": {"Ca": 1.21, "Zn": -2.32, "N": -2.07}, "mean_basin_volumes_Å3": {"Ca": 17.9, "Zn": 54.7, "N": 19.6}, "electrons_outside_the_atoms_per_formula_unit": 0.56}, "ground_state": {"method": "r²SCAN", "program": "our DFT code", "energy_above_hull_meV_per_atom": 33, "magnetic_order": "ferromagnetic", "kind_of_order_is_decided_in_this_method": false}, "notes_on_the_results": {"notes": ["The density has maxima away from the nuclei, whose 0.56 electrons per formula unit belong to no atom.", "The basins leave out 4% of the cell, where the density is under 0.001 electrons per bohr³ or belongs to no atom.", "The remaining notes are on the crystal's structure and ground state.", "The magnetic order is undecided, since no order with opposed spins was tried. DFT often gives a metal weak moments that the real one lacks, so this one's may not be real."]}, "run_times": {"this_property": ["Our DFT code, r²SCAN single point with Bader charges (9 atoms, 7×7×7 k-mesh, spin-polarised): 35 s on 4 vCPUs (AMD EPYC)."]}}